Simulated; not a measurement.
{"material": "amorphous SiO₂/largely crystalline HfO₂ with an oxide layer of 50% Ce and 50% Sn", "family": "dipole layers between amorphous silica and largely crystalline hafnia", "design": {"dopant": "Sn", "codopant": "Ce", "share": 50}, "added_cations_1e14_per_cm2": {"Ce": 3.63, "Sn": 3.63}, "method": "Learned potentials made this structure. NEP89 quenched the two films, and PET-MAD relaxed them, and then, with every mass set to 25 u, melted the middle of the stack at 5000 K, held it at 3200 K for 4.5 ps, cooled it to 1400 K in 9 ps and then to 100 K, and relaxed it. r²SCAN at 500 eV (PAW, Γ point, dipole correction) then relaxed it for up to 12 steps, towards 0.12 eV/Å. Atoms tagged 0 stayed where the potentials put them, and those tagged 2 moved as one body. The undoped stacks' and crystalline oxides' values were calculated beforehand in the DFT code, with the same PAW files. A threshold shift is the vacuum step of a blank, which is the same stack with a layer of HfO₂, less this stack's.", "check_against_measurements": "This method missed its check: for six elements, differences between mean shifts were 0.32 V off, where 0.25 was allowed and predicting no change gives 0.44. That supports a large change's direction, and not its size. The other quantities are unchecked. No measured shift was compared for Ce. No measured shift was compared for Sn.", "limits": "There is no silicon channel, gate metal or fixed charge, and the layer was put at the interface by hand. The potentials have no explicit long-range electrostatics. PET-MAD's energies favour large dipoles more than r²SCAN's do, so it probably exaggerates differences between layers. The slab's free faces can set its gap. The melt's height is fixed by an assumed volume for each oxide, which the added thickness mostly repeats.", "note": "This is one small glass. Its step scatters from glass to glass by 0.6 to 1.2 V, depending on the layer, so only the mean of many is a prediction. A state's shares are as the DFT code divides it among the atoms, and another division would give other shares.", "zero_of_the_shifts": "The blank only adds HfO₂ to HfO₂, which should shift nothing, yet its vacuum step lies 0.26 ± 0.05 V from that of the stack with no layer, for an unknown cause. So the zero of these shifts is unsure by about that much, and those from the blank were mostly more negative than the measured ones.", "threshold_shift_of_all_cells_V": {"mean": -0.331, "standard_error": 0.055, "cells": 119, "mean_from_the_stack_with_no_layer": -0.073}, "r2SCAN": {"vacuum_step_hafnia_less_silica_eV": -2.652, "slab_gap_eV": 0.827, "highest_filled_state_shares": {"O": 0.94, "Si": 0.04, "Hf": 0.0, "Ce": 0.02, "Sn": 0.0}, "lowest_empty_state_shares": {"O": 0.04, "Si": 0.0, "Hf": 0.0, "Ce": 0.96, "Sn": 0.0}, "threshold_shift_V": 1.645, "largest_force_left_eV_per_angstrom": 0.114, "dopants": {"Ce": {"effective_coordination_number": 4.74, "oxygen_bond_angstrom": 2.215, "share_of_its_oxygens_on_Si": 0.62, "share_of_its_oxygens_on_Hf": 0.48}, "Sn": {"effective_coordination_number": 5.44, "oxygen_bond_angstrom": 2.056, "share_of_its_oxygens_on_Si": 0.26, "share_of_its_oxygens_on_Hf": 0.84}}, "Si_O_Si_bridges": 38, "oxygens_on_one_Si": 20, "O_O_bonds": 0}, "structure_from_the_learned_potentials": {"cell_angstrom": [10.5, 10.5, 29.0], "elements": "O Si O Si O O O O O O Si O Si O O O O Si O Si O O O Si O O Si O O O O Si Si Si O O Si O Si O O O O O O O Si Si Si O Si O Si Si O Si O O O O Si O Si Si O O O O O O Si O O Hf O O Hf Hf Hf Hf O Hf O O Hf O Hf Hf Hf Hf O Hf O O O Hf O O Hf Hf O O O O O O O O O O O Hf Hf O O O O O Hf O Hf Hf O Hf Hf O O O Hf O O O O O O O Hf O O O O O O O O O Ce O Sn O O O O Ce O Sn Ce O O O O O O Sn O Ce Sn O", "tags": "011100111010010010100100011001100000111000110001110100000111101111111011211212222112122221111221122112222122121211212221211211122221121111121211111111111111111111111111", "positions_angstrom": [[3.092, 1.121, 7.391], [3.355, 7.91, 11.999], [5.214, 5.855, 9.756], [8.204, 9.463, 13.027], [2.183, 6.984, 5.599], [3.866, 6.94, 7.64], [2.108, 2.152, 9.449], [10.331, 8.263, 9.689], [0.66, 3.436, 14.108], [9.058, 6.115, 8.308], [1.064, 9.174, 10.258], [5.565, 9.463, 7.232], [1.804, 0.98, 8.356], [0.022, 5.692, 10.294], [3.583, 2.873, 5.576], [0.832, 9.074, 6.238], [7.872, 3.747, 10.557], [8.568, 6.41, 6.798], [1.861, 10.001, 9.109], [7.041, 9.083, 7.794], [3.903, 4.361, 7.873], [8.72, 2.62, 14.907], [1.005, 6.893, 7.911], [4.42, 4.039, 6.359], [9.868, 6.897, 5.909], [6.966, 2.37, 12.62], [7.332, 3.88, 12.097], [9.535, 0.22, 5.23], [8.294, 2.97, 7.859], [4.796, 0.012, 18.088], [3.962, 3.832, 10.833], [8.001, 0.454, 5.762], [0.483, 0.132, 5.964], [3.167, 1.306, 5.785], [6.786, 10.088, 5.024], [8.024, 4.979, 6.175], [1.136, 4.827, 14.706], [8.216, 4.68, 13.247], [9.766, 0.877, 11.379], [7.524, 7.674, 7.04], [7.779, 2.079, 5.584], [0.487, 0.898, 7.411], [6.903, 9.048, 9.39], [1.948, 8.124, 11.175], [7.997, 10.326, 7.292], [5.934, 3.531, 6.566], [3.774, 6.914, 5.995], [8.074, 2.49, 9.471], [3.111, 2.359, 10.772], [4.47, 8.793, 11.329], [7.532, 3.424, 6.508], [5.266, 0.589, 14.368], [3.947, 5.738, 8.746], [5.308, 9.598, 5.635], [4.627, 8.132, 5.284], [0.841, 7.464, 6.387], [4.285, 0.281, 5.218], [6.857, 1.452, 9.678], [7.841, 10.314, 18.537], [0.498, 10.362, 11.204], [10.17, 2.168, 14.267], [4.343, 5.45, 5.531], [10.354, 6.737, 9.07], [4.787, 5.204, 11.181], [6.018, 4.863, 12.116], [2.687, 10.136, 15.419], [3.748, 6.254, 11.986], [2.613, 5.724, 9.661], [10.003, 1.676, 12.758], [1.712, 0.873, 5.153], [2.778, 8.549, 15.125], [8.462, 10.458, 11.729], [3.766, 3.18, 21.969], [4.21, 3.664, 16.403], [4.133, 1.163, 10.991], [8.966, 8.426, 23.923], [9.007, 6.715, 19.713], [10.263, 3.175, 23.552], [2.352, 8.428, 22.451], [5.015, 3.176, 23.553], [6.487, 10.176, 22.161], [1.412, 1.134, 16.997], [0.028, 8.406, 19.814], [9.015, 6.675, 21.966], [9.296, 9.938, 19.876], [8.966, 1.428, 23.923], [10.263, 6.675, 23.551], [10.264, 10.175, 23.552], [7.6, 1.426, 22.448], [3.923, 3.237, 19.842], [2.329, 6.823, 18.284], [6.392, 1.257, 18.519], [6.908, 1.012, 16.481], [9.015, 10.174, 21.966], [3.717, 8.429, 23.927], [6.742, 4.63, 18.694], [9.446, 8.415, 13.186], [3.717, 4.932, 23.927], [2.351, 4.929, 22.452], [3.616, 6.648, 19.89], [5.069, 5.011, 19.819], [0.907, 4.926, 23.974], [3.717, 1.429, 23.926], [8.966, 4.927, 23.924], [1.238, 6.678, 22.162], [2.621, 1.517, 20.228], [9.017, 3.176, 21.965], [6.16, 8.425, 23.971], [7.997, 8.388, 20.387], [6.488, 3.175, 22.163], [6.724, 9.032, 12.681], [5.014, 10.175, 23.552], [4.629, 10.381, 16.041], [1.356, 7.982, 15.756], [6.159, 1.425, 23.974], [4.913, 7.862, 19.012], [1.237, 3.176, 22.164], [1.238, 10.178, 22.163], [7.601, 4.926, 22.448], [10.164, 9.952, 17.442], [2.35, 1.427, 22.452], [10.281, 7.358, 14.618], [10.365, 4.898, 19.718], [7.6, 8.426, 22.448], [3.611, 10.334, 19.774], [5.548, 5.474, 16.849], [8.185, 4.209, 17.26], [3.766, 10.177, 21.968], [5.014, 6.675, 23.552], [6.487, 6.675, 22.161], [3.766, 6.679, 21.967], [0.466, 2.654, 18.022], [10.363, 5.421, 15.598], [0.908, 8.426, 23.975], [5.925, 3.383, 15.232], [2.786, 8.5, 20.387], [9.551, 3.041, 19.84], [2.561, 4.86, 20.36], [7.909, 5.004, 20.316], [0.908, 1.425, 23.976], [5.405, 3.057, 18.06], [6.159, 4.925, 23.973], [2.114, 10.071, 18.225], [7.685, 2.631, 19.341], [1.958, 2.91, 11.803], [10.202, 6.772, 17.98], [1.1, 4.937, 17.964], [3.343, 1.811, 16.472], [5.74, 7.418, 17.323], [4.091, 8.218, 16.039], [7.398, 6.599, 18.35], [9.463, 1.777, 10.067], [8.222, 10.423, 14.434], [1.625, 4.96, 11.349], [2.473, 4.647, 15.623], [6.896, 1.677, 14.494], [7.854, 4.753, 15.382], [3.056, 3.902, 18.094], [6.403, 8.998, 16.375], [0.366, 1.186, 15.342], [5.16, 1.417, 20.129], [2.957, 8.178, 13.578], [1.136, 5.966, 13.54], [0.988, 8.357, 18.004], [8.872, 7.917, 15.81], [5.974, 10.32, 10.884], [8.28, 9.787, 16.47], [10.071, 1.226, 20.196]]}, "structure_after_r2SCAN": {"cell_angstrom": [10.5, 10.5, 29.0], "elements": "O Si O Si O O O O O O Si O Si O O O O Si O Si O O O Si O O Si O O O O Si Si Si O O Si O Si O O O O O O O Si Si Si O Si O Si Si O Si O O O O Si O Si Si O O O O O O Si O O Hf O O Hf Hf Hf Hf O Hf O O Hf O Hf Hf Hf Hf O Hf O O O Hf O O Hf Hf O O O O O O O O O O O Hf Hf O O O O O Hf O Hf Hf O Hf Hf O O O Hf O O O O O O O Hf O O O O O O O O O Ce O Sn O O O O Ce O Sn Ce O O O O O O Sn O Ce Sn O", "tags": "011100111010010010100100011001100000111000110001110100000111101111111011211212222112122221111221122112222122121211212221211211122221121111121211111111111111111111111111", "positions_angstrom": [[3.092, 1.121, 7.391], [3.343, 7.858, 11.892], [5.21, 5.837, 9.756], [8.221, 9.457, 12.932], [2.183, 6.984, 5.599], [3.866, 6.94, 7.64], [2.087, 2.149, 9.466], [10.299, 8.298, 9.649], [0.661, 3.494, 14.028], [9.058, 6.115, 8.308], [1.048, 9.18, 10.221], [5.565, 9.463, 7.232], [1.804, 0.98, 8.356], [0.023, 5.75, 10.303], [3.583, 2.873, 5.576], [0.832, 9.074, 6.238], [7.898, 3.799, 10.462], [8.568, 6.41, 6.798], [1.871, 10.001, 9.095], [7.041, 9.083, 7.794], [3.903, 4.361, 7.873], [8.765, 2.64, 14.817], [1.005, 6.893, 7.911], [4.42, 4.039, 6.359], [9.868, 6.897, 5.909], [7.05, 2.412, 12.479], [7.37, 3.931, 11.989], [9.535, 0.22, 5.23], [8.294, 2.97, 7.859], [4.869, 0.102, 17.893], [3.968, 3.788, 10.818], [8.001, 0.454, 5.762], [0.483, 0.132, 5.964], [3.167, 1.306, 5.785], [6.786, 10.088, 5.024], [8.024, 4.979, 6.175], [1.146, 4.897, 14.576], [8.283, 4.714, 13.14], [9.748, 0.877, 11.29], [7.524, 7.674, 7.04], [7.779, 2.079, 5.584], [0.487, 0.898, 7.411], [6.935, 9.03, 9.388], [1.931, 8.111, 11.105], [7.997, 10.326, 7.292], [5.934, 3.531, 6.566], [3.774, 6.914, 5.995], [8.055, 2.487, 9.429], [3.115, 2.317, 10.774], [4.483, 8.69, 11.218], [7.532, 3.424, 6.508], [5.314, 0.641, 14.137], [3.947, 5.738, 8.746], [5.308, 9.598, 5.635], [4.627, 8.132, 5.284], [0.841, 7.464, 6.387], [4.285, 0.281, 5.218], [6.827, 1.481, 9.653], [7.91, 10.464, 18.302], [0.49, 10.365, 11.183], [10.194, 2.204, 14.126], [4.343, 5.45, 5.531], [10.34, 6.767, 9.054], [4.77, 5.172, 11.165], [6.025, 4.858, 12.089], [2.772, 10.219, 15.245], [3.721, 6.203, 11.969], [2.614, 5.713, 9.653], [9.979, 1.776, 12.611], [1.712, 0.873, 5.153], [2.835, 8.63, 14.98], [8.444, 10.472, 11.656], [3.854, 3.363, 21.717], [4.264, 3.757, 16.169], [4.105, 1.108, 10.979], [9.055, 8.609, 23.671], [9.08, 6.864, 19.479], [10.351, 3.358, 23.3], [2.44, 8.611, 22.199], [5.103, 3.359, 23.301], [6.575, 10.359, 21.909], [1.484, 1.243, 16.772], [0.134, 8.565, 19.625], [9.104, 6.858, 21.714], [9.397, 10.1, 19.617], [9.054, 1.611, 23.671], [10.351, 6.858, 23.299], [10.353, 10.358, 23.3], [7.688, 1.609, 22.196], [3.983, 3.376, 19.603], [2.433, 6.983, 18.053], [6.43, 1.39, 18.316], [6.867, 1.092, 16.285], [9.103, 10.357, 21.714], [3.806, 8.612, 23.675], [6.785, 4.762, 18.493], [9.493, 8.444, 13.059], [3.805, 5.115, 23.676], [2.439, 5.112, 22.2], [3.717, 6.804, 19.65], [5.141, 5.135, 19.625], [0.996, 5.109, 23.722], [3.805, 1.612, 23.674], [9.055, 5.11, 23.672], [1.326, 6.861, 21.911], [2.658, 1.699, 19.978], [9.105, 3.359, 21.713], [6.248, 8.608, 23.72], [8.089, 8.556, 20.123], [6.577, 3.358, 21.911], [6.752, 8.973, 12.673], [5.103, 10.358, 23.301], [4.728, 10.452, 15.838], [1.412, 8.091, 15.633], [6.247, 1.608, 23.722], [5.048, 7.932, 18.761], [1.326, 3.359, 21.912], [1.326, 10.361, 21.911], [7.69, 5.109, 22.196], [10.229, 10.078, 17.293], [2.438, 1.61, 22.2], [10.346, 7.44, 14.488], [10.427, 5.031, 19.508], [7.688, 8.609, 22.196], [3.663, 10.507, 19.544], [5.666, 5.543, 16.626], [8.299, 4.2, 17.178], [3.854, 10.36, 21.716], [5.102, 6.858, 23.3], [6.575, 6.858, 21.909], [3.855, 6.862, 21.716], [0.569, 2.817, 17.735], [10.414, 5.504, 15.504], [0.997, 8.609, 23.724], [6.0, 3.458, 15.042], [2.889, 8.662, 20.138], [9.55, 3.203, 19.561], [2.622, 5.031, 20.097], [7.99, 5.15, 20.076], [0.997, 1.608, 23.724], [5.475, 3.177, 17.834], [6.247, 5.108, 23.722], [2.182, 10.222, 18.018], [7.649, 2.71, 19.294], [2.005, 2.851, 11.852], [10.294, 6.914, 17.802], [1.199, 5.08, 17.797], [3.417, 1.921, 16.274], [5.833, 7.494, 17.06], [4.168, 8.293, 15.863], [7.486, 6.695, 18.086], [9.453, 1.77, 9.985], [8.284, 10.485, 14.297], [1.592, 4.878, 11.276], [2.529, 4.741, 15.414], [6.935, 1.727, 14.315], [7.931, 4.743, 15.265], [3.159, 4.065, 17.858], [6.485, 9.084, 16.147], [0.412, 1.179, 15.138], [5.177, 1.561, 19.907], [2.955, 8.18, 13.462], [1.113, 6.012, 13.399], [1.08, 8.497, 17.82], [8.978, 8.039, 15.707], [5.952, 10.283, 10.837], [8.343, 9.889, 16.296], [10.128, 1.414, 19.921]]}, "run_times": ["melt and quench of 2 cells with the learned potential PET-MAD, 64 runs (168 atoms): 2,200 to 5,643 s each on 4 vCPUs (AMD EPYC, Intel Xeon).", "r²SCAN relaxation, 127 runs (168 atoms): 482 to 7,716 s each on 16 vCPUs (AMD EPYC, Intel Xeon).", "HSE06 single point, 4 runs (168 atoms): 494 to 1,278 s each on 16 vCPUs (AMD EPYC, Intel Xeon)."]}